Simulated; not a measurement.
{"formula": "BaSrCdSb2", "space_group": "Cmc2_1", "property": "orbital make-up of the electronic states", "method": {"name": "r²SCAN+rVV10, with Löwdin's projections of the states", "program": "our DFT code", "known_error": "In our tests on 61 crystals, our DFT code and VASP agreed within 0.05 eV on a centre and 1 point on a share nine times in ten, but another choice of orbitals often changes a share by 10 to 60% of itself, and typically moves a centre by 0.1 eV, or by 0.3 for an early metal's d and 0.7 for a metal's p."}, "notes": ["Our DFT code projects the states on free atoms' orbitals, made orthogonal by Löwdin's method, and our own script averages over energy, so counts and shares are approximate.", "A shell's centre is the mean energy of the middle 80% of its filled states, over all its element's atoms, and its marks are the means around their 10% and 90% points. Its count includes its share of the bonds, so a formally empty shell has one too.", "In our tests against measurement (in arXiv:1505.05245 and arXiv:2007.11150), r²SCAN put the d states of Zn and Cd 1.6 to 3.2 eV too high.", "Energies are from the valence-band top, and states are counted down to −17 eV. A shell may have gaps between its marks, so its centre is a mean and needn't be a level. Weight in a distant band can pull a mark far out, and the centre too.", "The shares of the highest filled and the lowest empty state are means over any states that are degenerate with them. Those within 0.3 eV can differ, since a flatter band nearby can outweigh that state.", "The rest of the states lies in shells that aren't named, such as most elements' outer s, or in no orbital, as between the atoms. Most metals' empty p shells aren't projected on, so their neighbours' counts and shares take in part of that weight.", "The empty d shells of Ba and Sr are projected on for the shares, and not for the counts.", "The d shells of Ba and Sr are wide enough to take in part of the neighbours' states, so their weight in the filled states can be too high.", "These states are calculated without spin–orbit coupling, which would split Ba 5p and Sb 5p.", "The remaining notes are on the crystal's structure and ground state.", "Without spin–orbit coupling, a narrow gap in r²SCAN+rVV10 of a compound of Sb, Te, Hg or Tl can be too wide as well as too narrow.", "With spin–orbit coupling a gap in r²SCAN+rVV10 is usually too narrow, so it needn't be nearer the real one than the gap without."], "values": {"filled_shells": {"Ba 5p": {"electrons_per_atom": 6.0, "centre_eV": -13.74, "lower_mark_eV": -13.8, "upper_mark_eV": -13.6}, "Cd 4d": {"electrons_per_atom": 10.0, "centre_eV": -8.92, "lower_mark_eV": -9.4, "upper_mark_eV": -8.3}, "Sb 5s": {"electrons_per_atom": 1.8, "centre_eV": -8.63, "lower_mark_eV": -9.5, "upper_mark_eV": -6.8}, "Sb 5p": {"electrons_per_atom": 4.8, "centre_eV": -1.61, "lower_mark_eV": -3.5, "upper_mark_eV": -0.7}}, "shares_within_0.3_eV_of_the_valence_band_top_percent": {"Sb 5p": 82, "Ba 5d": 7, "Sr 4d": 6, "Cd 4d": 1, "the rest": 3}, "shares_within_0.3_eV_of_the_conduction_band_bottom_percent": {"Sr 4d": 34, "Ba 5d": 33, "Sb 5p": 12, "Sb 5s": 2, "Cd 4d": 1, "the rest": 19}, "shares_of_the_highest_filled_state_percent": {"Sb 5p": 86, "Sr 4d": 5, "Ba 5d": 4, "Cd 4d": 1, "the rest": 4}, "shares_of_the_lowest_empty_state_percent": {"Sr 4d": 36, "Ba 5d": 36, "Sb 5p": 8, "Sb 5s": 1, "Cd 4d": 1, "the rest": 18}}, "structure": {"cell": {"a": 4.838, "b": 18.601, "c": 7.778}, "sites": [["Ba", "4a", 0, 0.2018, 0], ["Sr", "4a", 0, 0.023, 0.3094], ["Cd", "4a", 0, 0.4074, 0.1481], ["Sb", "4a", 0, 0.1669, 0.5499], ["Sb", "4a", 0, 0.4379, 0.5252]], "relaxed_in": "r²SCAN+rVV10", "starting_structure": "a calculated one, made by putting other elements into a structure from the Materials Project or the Crystallography Open Database and relaxing it with the learned potential PET-OMat"}, "ground_state": {"method": "r²SCAN+rVV10", "program": "our DFT code", "energy_above_hull_meV_per_atom": 0, "magnetic_order": "none"}, "notes_on_the_results": {"notes": ["The highest energy at which Ba 5p holds most of the states is −13.60 eV, and the next band begins 3.95 eV above that."]}, "run_times": {"this_property": ["Our DFT code, r²SCAN+rVV10 single point with density of states, 2 runs (10 atoms, 144 k-points, 1,008-point k-mesh for the density of states): 98 s to 3.4 min each on 16 vCPUs (Intel Xeon).", "Of these, the runs added for the analysis of the shells (methods run: r²SCAN+rVV10) used 54 vCPU-minutes.", "Of these, the runs added for the analysis of the band edges (methods run: r²SCAN+rVV10) used 26 vCPU-minutes.", "A calculation may also rest on runs that weren't added for it."]}}